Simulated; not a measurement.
{"title": "The residual resistivity of YSi (CrB type) with vacancies on sites of Y, 6.2 for each 100 of all its sites, which is 12% of its Y sites", "composition, at.%": {"Y": 46.7, "Si": 53.3}, "the perfect crystal": "YSi (CrB type), Cmcm (63)", "series": ["The residual resistivity of YSi (CrB type) with vacancies on sites of Y", "The residual resistivity of YSi (CrB type) with defects, about 6 for each 100 of all the crystal's sites", "The residual resistivity of silicides with vacancies on sites of the other element, about 6 for each 100 of all the crystal's sites"], "method": "The Kubo–Greenwood formula, summed by our own script on the levels and velocities of plane-wave PAW DFT in VASP 6.6.1, in r²SCAN, PBEsol and LDA, all on structures that PBEsol relaxed at 400 eV on 2×2×2 k-points. Each method has one self-consistent run on each cell, on 8 other inequivalent k-points, at 400 eV, with a Gaussian smearing of 0.1 eV and the PBE PAW datasets Si and Y_sv. The runs have no spin, and no moments were tried. A periodic cell conducts perfectly by itself, so each one's conductivity, as a mean over directions, was summed with an added scattering rate η of 0.1 to 0.5 eV (a Lorentzian's half width), and fitted to 1/(ρ + aη) + cη. The result is the cells' mean ρ, and the extrapolation is our own. The atoms are at rest, so it leaves out phonons, as well as grain boundaries, surfaces, spin–orbit coupling and localisation beyond the cell.", "structures found by": "Three supercells of different shapes each had 96 Y and 96 Si sites. In each, 12 random Y atoms were taken out. Each cell was shaken and relaxed on the learned potential PET-MAD, and PBEsol then relaxed its atoms and its cell. The disorder is frozen in, and wasn't annealed. We didn't calculate whether the crystal would hold so much, or would hold it in this form, so a real film may instead have other defects, clusters or a second phase.", "our tests": "We compared about 680 of our results with about 3 defects for each 100 sites, in PBEsol, with the dilute limit by another method and program, which they needn't match exactly. In hosts with ample carriers, about 530 defects with no spin gave a median of 0.99 times that limit, with four fifths between 0.78 and 1.22 times, and all between 0.3 and 2.5. Another 70 weak scatterers, whose limit is under 5 µΩ·cm, gave 0.8 to 2.3 times, and 34 that were run with spin 0.2 to 1.9. In semimetals and other hosts with few carriers, 46 gave 0.1 to 3.3 times. That leaves out the cases that we call unresolved and ten whose guests lay in another place, and no larger amount was compared. The functionals share these errors, so their spread is no bound on them.", "lab check": "This method narrowly passed its lab check on crystals. r²SCAN (or PBEsol, for three with moments) was off by a factor of 1.32 on average, where our limit for passing is 1.35, against the measured residual resistivities of 21 crystals with 2 to 26% of vacancies or solutes. It gave 0.6 to 1.3 times the measured value, but 3.5 times for one nitride whose perfect crystal is unstable. It put in the right order all ten pairs that differ only in amount, and whose measured values differ by over 20%. None had interstitials or exchanged atoms, and none was of NiAl, TiN, Ru, Mo, Rh or Ir.", "results": {"r²SCAN": {"the residual resistivity, in µΩ·cm": 164, "the same from each cell alone, µΩ·cm": [183, 145, 164], "the same from η of 0.2 to 0.6 eV, µΩ·cm": 179, "the same for the perfect crystal, which should give zero, µΩ·cm": 1.8, "states at the Fermi level, per eV and atom": 0.48, "the perfect crystal's states there": 0.46}, "PBEsol": {"the residual resistivity, in µΩ·cm": 160, "the same from each cell alone, µΩ·cm": [181, 149, 151], "the same from η of 0.2 to 0.6 eV, µΩ·cm": 173, "the same for the perfect crystal, which should give zero, µΩ·cm": 3.0, "states at the Fermi level, per eV and atom": 0.55, "the perfect crystal's states there": 0.51}, "LDA": {"the residual resistivity, in µΩ·cm": 160, "the same from each cell alone, µΩ·cm": [180, 150, 151], "the same from η of 0.2 to 0.6 eV, µΩ·cm": 173, "the same for the perfect crystal, which should give zero, µΩ·cm": 3.2, "states at the Fermi level, per eV and atom": 0.56, "the perfect crystal's states there": 0.51}}, "the methods' range, as % of their mean": 2, "the resistivity over the number of defects for each 100 of all the sites, µΩ·cm": {"r²SCAN": 26, "PBEsol": 26, "LDA": 26}, "each element's rough share of the states at the Fermi level within the atoms' spheres, in r²SCAN, %": {"Y": 87, "Si": 13}, "the relaxed cells, in PBEsol": {"density, g/cm³": 4.21, "the perfect crystal's density, g/cm³": 4.61, "swelling over the perfect crystal with as many sites, % by volume (unsure by 0.5 points or more)": -0.9, "the largest principal strain of any cell against the perfect crystal, at equal volumes, % (unsure by up to 2 points)": 0.5, "rms move of the atoms from their sites, Å": 0.06, "shortest and typical distance from an atom of the first element to the nearest of the second, Å": {"Y–Y": [3.45, 3.49], "Y–Si": [2.84, 2.9], "Si–Si": [2.34, 2.43]}}, "the first cell": {"vectors, Å": [[-14.825, 5.215, 0.002], [-4.232, -10.423, -11.347], [-4.236, -10.424, 11.35]], "atoms, Å": [["Si", -16.91, -14.88, 2.84], ["Si", -17.0, -16.39, 0.93], ["Si", -14.8, -9.59, -0.95], ["Si", -14.84, -11.15, -2.85], ["Si", -14.81, -9.62, 2.85], ["Si", -14.81, -11.13, 0.94], ["Si", -14.81, -9.65, 6.63], ["Si", -14.84, -11.19, 4.73], ["Si", -12.71, -4.49, -4.7], ["Si", -12.7, -6.0, -6.61], ["Si", -12.71, -4.47, -0.96], ["Si", -12.66, -6.01, -2.84], ["Si", -12.66, -4.46, 2.86], ["Si", -12.7, -6.0, 0.95], ["Si", -12.71, -4.54, 6.63], ["Si", -12.74, -6.02, 4.74], ["Si", -16.89, -14.89, -0.96], ["Si", -12.76, -6.02, 8.55], ["Si", -10.59, 0.65, -0.96], ["Si", -10.61, -0.81, -2.88], ["Si", -14.82, -9.62, -8.53], ["Si", -10.6, -0.78, 0.94], ["Si", -14.79, -9.6, -4.73], ["Si", -14.83, -11.12, -6.63], ["Si", -12.75, -14.87, 2.84], ["Si", -12.69, -16.42, 0.94], ["Si", -10.6, -9.65, -4.74], ["Si", -10.57, -11.16, -6.66], ["Si", -10.59, -9.67, -0.94], ["Si", -10.6, -11.23, -2.84], ["Si", -10.59, -9.64, 2.84], ["Si", -10.6, -11.24, 0.95], ["Si", -10.57, -9.62, 6.63], ["Si", -10.56, -11.21, 4.73], ["Si", -6.35, 0.86, -0.94], ["Si", -6.36, -0.72, -2.8], ["Si", -8.47, -4.43, -4.71], ["Si", -8.46, -6.02, -6.62], ["Si", -8.46, -4.52, -0.93], ["Si", -8.48, -6.03, -2.83], ["Si", -8.44, -4.46, 2.82], ["Si", -8.46, -6.03, 0.96], ["Si", -8.48, -4.43, 6.56], ["Si", -8.44, -5.98, 4.7], ["Si", -12.74, -14.86, -0.95], ["Si", -8.45, -5.97, 8.49], ["Si", -10.63, -9.6, -8.53], ["Si", -6.38, -0.68, 0.93], ["Si", -8.44, -14.88, -0.92], ["Si", -8.48, -16.43, -2.83], ["Si", -8.45, -14.88, 2.83], ["Si", -8.48, -16.43, 0.95], ["Si", -4.23, -4.45, -4.7], ["Si", -4.24, -5.99, -6.6], ["Si", -6.34, -9.63, -4.73], ["Si", -6.37, -11.19, -6.64], ["Si", -6.34, -9.63, -0.93], ["Si", -6.37, -11.21, -2.82], ["Si", -6.33, -9.63, 2.84], ["Si", -6.36, -11.12, 0.95], ["Si", -6.36, -9.61, 6.62], ["Si", -6.37, -11.21, 4.73], ["Si", -6.35, -9.62, 10.43], ["Si", -6.37, -11.15, 8.53], ["Si", -4.23, -4.43, -0.96], ["Si", -4.23, -5.98, -2.82], ["Si", -4.23, -4.51, 2.83], ["Si", -4.21, -5.94, 0.92], ["Si", -8.47, -14.84, -4.74], ["Si", -4.21, -6.04, 4.71], ["Si", -6.32, -9.63, -8.49], ["Si", -2.16, -0.75, 0.98], ["Si", -19.08, -9.67, -0.92], ["Si", -19.0, -11.2, -2.84], ["Si", -19.09, -9.66, 2.82], ["Si", -19.02, -11.23, 0.95], ["Si", -19.11, -9.64, 6.63], ["Si", -19.0, -11.15, 4.74], ["Si", -16.9, -4.43, -4.68], ["Si", -16.93, -5.99, -6.59], ["Si", -16.95, -4.43, -0.93], ["Si", -16.97, -5.99, -2.8], ["Si", -16.96, -4.47, 2.83], ["Si", -16.95, -6.0, 0.94], ["Si", -16.96, -4.44, 6.64], ["Si", -16.96, -6.02, 4.74], ["Si", -21.2, -14.84, -0.96], ["Si", -16.93, -6.0, 8.54], ["Si", -14.88, 0.79, -0.93], ["Si", -14.81, -0.66, -2.84], ["Si", -14.83, 0.79, 2.84], ["Si", -14.8, -0.78, 0.94], ["Si", -19.09, -9.65, -4.72], ["Si", -14.8, -0.77, 4.74], ["Si", -16.92, -4.39, -8.48], ["Si", -16.93, -5.95, -10.42], ["Y", -16.89, -11.91, 2.79], ["Y", -8.51, 1.48, 0.88], ["Y", -14.82, -6.61, -0.97], ["Y", -14.85, -14.12, -2.92], ["Y", -14.83, -6.68, 2.85], ["Y", -14.85, -6.72, 6.61], ["Y", -10.61, -3.72, -6.55], ["Y", -12.7, -8.93, -6.64], ["Y", -12.79, -1.51, -0.99], ["Y", -12.69, -8.95, -2.83], ["Y", -12.67, -1.49, 2.87], ["Y", -12.69, -8.94, 0.95], ["Y", -12.69, -8.96, 4.73], ["Y", -16.9, -11.92, -0.92], ["Y", -12.72, -9.01, 8.55], ["Y", -10.53, -3.73, -2.81], ["Y", -14.84, -6.66, -8.5], ["Y", -10.59, -3.73, 0.9], ["Y", -14.82, -6.62, -4.68], ["Y", -12.73, -11.91, 2.84], ["Y", -8.47, -8.99, -10.37], ["Y", -10.57, -6.7, -4.73], ["Y", -6.27, -3.71, 4.67], ["Y", -10.59, -6.71, -0.94], ["Y", -10.58, -14.17, -2.83], ["Y", -10.58, -6.62, 2.87], ["Y", -10.6, -14.18, 0.95], ["Y", -10.59, -6.64, 6.59], ["Y", -10.58, -14.18, 4.72], ["Y", -14.79, -17.03, -0.93], ["Y", -6.43, -3.71, -2.78], ["Y", -12.66, -11.89, 6.61], ["Y", -8.47, -9.01, -6.65], ["Y", -8.47, -8.98, -2.83], ["Y", -8.49, -1.5, 2.82], ["Y", -8.51, -8.96, 0.96], ["Y", -12.69, -11.9, -4.78], ["Y", -8.47, -8.94, 4.72], ["Y", -12.74, -11.91, -0.94], ["Y", -8.47, -8.92, 8.52], ["Y", -10.59, -6.61, -8.55], ["Y", -8.45, -11.92, -0.92], ["Y", -4.25, -8.95, 8.51], ["Y", -8.45, -11.91, 2.82], ["Y", -8.45, -19.36, 0.96], ["Y", -8.47, -11.91, 6.67], ["Y", -4.22, -8.95, -6.59], ["Y", -6.36, -6.69, -4.71], ["Y", -6.36, -14.16, -6.66], ["Y", -6.34, -6.65, -0.91], ["Y", -6.35, -14.17, -2.84], ["Y", -6.32, -6.66, 2.79], ["Y", -6.35, -6.67, 6.59], ["Y", -6.37, -14.16, 4.73], ["Y", -10.59, -17.1, -0.93], ["Y", -4.23, -1.49, -0.92], ["Y", -4.26, -8.95, -2.83], ["Y", -8.47, -11.89, -4.73], ["Y", -4.24, -8.98, 4.75], ["Y", -10.59, -17.12, 2.83], ["Y", -2.12, -3.72, 1.0], ["Y", -19.09, -6.65, -0.9], ["Y", -14.81, -3.79, 8.53], ["Y", -19.09, -6.65, 2.8], ["Y", -19.08, -14.22, 0.92], ["Y", -19.09, -6.71, 6.67], ["Y", -14.77, -3.7, -6.58], ["Y", -16.94, -1.43, -4.67], ["Y", -16.94, -9.0, -6.58], ["Y", -16.91, -1.45, -0.98], ["Y", -16.95, -8.99, -2.85], ["Y", -16.95, -1.51, 2.81], ["Y", -16.91, -8.94, 0.94], ["Y", -16.96, -1.48, 6.63], ["Y", -16.95, -9.01, 4.75], ["Y", -21.17, -11.85, -0.93], ["Y", -12.66, 1.4, -2.84], ["Y", -14.89, 3.74, -0.94], ["Y", -19.01, -6.67, -8.51], ["Y", -14.79, -3.75, 0.98], ["Y", -19.06, -6.68, -4.73], ["Y", -14.84, -3.74, 4.74], ["Y", -21.17, -11.84, 2.83], ["Y", -12.68, 1.5, 0.9]]}, "run_times": ["relaxations with the learned potential PET-MAD, and not DFT, 4 runs (180 to 192 atoms): 22 to 31 s each on 4 vCPUs (AMD EPYC, Intel Xeon).", "PBEsol relaxation, in VASP, 8 runs (180 to 192 atoms): 565 to 4,558 s each on 32 vCPUs (AMD EPYC, Intel Xeon).", "r²SCAN single point with optical matrix elements, in VASP, 6 runs (180 to 192 atoms): 2,375 to 9,525 s each on 32 vCPUs (AMD EPYC).", "PBEsol single point with optical matrix elements, in VASP, 6 runs (180 to 192 atoms): 2,180 to 2,886 s each on 32 vCPUs (AMD EPYC, Intel Xeon).", "LDA single point with optical matrix elements, in VASP, 6 runs (180 to 192 atoms): 1,990 to 7,968 s each on 32 vCPUs (AMD EPYC, Intel Xeon)."]}